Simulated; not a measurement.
{"formula": "La6Sb2As3Se", "space_group": "C2/m", "property": "orbital make-up of the electronic states", "method": {"name": "r²SCAN+rVV10, with Löwdin's projections of the states", "program": "our DFT code", "known_error": "In our tests on 61 crystals, our DFT code and VASP agreed within 0.05 eV on a centre and 1 point on a share nine times in ten, but another choice of orbitals often changes a share by 10 to 60% of itself, and typically moves a centre by 0.1 eV, or by 0.3 for an early metal's d and 0.7 for a metal's p."}, "notes": ["Our DFT code projects the states on free atoms' orbitals, made orthogonal by Löwdin's method, and our own script averages over energy, so counts and shares are approximate.", "A shell's centre is the mean energy of the middle 80% of its filled states, over all its element's atoms, and its marks are the means around their 10% and 90% points. Its count includes its share of the bonds, so a formally empty shell has one too.", "Energies are from the Fermi level, and states are counted down to −12 eV, or −17 for La 5d, Sb 5s, Sb 5p, As 4s, As 4p and Se 4p. A shell may have gaps between its marks, so its centre is a mean and needn't be a level. Weight in a distant band can pull a mark far out, and the centre too.", "Densities of states are of both spins, and are converged to about 5%, except beside narrow peaks and in dips. Those at the Fermi level are averaged over about 0.1 eV, so beside a steep edge they take in its tail.", "The rest of the states lies in shells that aren't named, such as most elements' outer s, or in no orbital, as between the atoms. Most metals' empty p shells aren't projected on, so their neighbours' counts and shares take in part of that weight.", "The d shell of La is wide enough to take in part of the neighbours' states, so its weight in the filled states and at the Fermi level can be too high.", "The f shell of La is empty in the free atom, so its count is mixed in from other states, and its weight in the filled states and at the Fermi level depends much on the projection.", "These states are calculated without spin–orbit coupling, which would split Sb 5p and Se 4p."], "structure": {"cell": {"a": 19.376, "b": 4.435, "c": 8.897, "beta": 103.57}, "sites": [["La", "4i", 0.1634, 0, 0.0916], ["La", "4i", 0.168, 0, 0.5735], ["La", "4i", 0.4963, 0, 0.7544], ["Sb", "4i", 0.3346, 0, 0.169], ["As", "2a", 0, 0, 0], ["As", "4i", 0.3338, 0, 0.6651], ["Se", "2c", 0, 0, 0.5]], "relaxed_in": "r²SCAN+rVV10", "starting_structure": "a calculated one from the Alexandria database"}, "values": {"filled_shells": {"La 5d": {"electrons_per_atom": 1.9, "centre_eV": null, "lower_mark_eV": null, "upper_mark_eV": -1.1}, "La 4f": {"electrons_per_atom": 0.2, "centre_eV": -1.91, "lower_mark_eV": -4.6, "upper_mark_eV": -0.8}, "Sb 5s": {"electrons_per_atom": 1.5, "centre_eV": -8.87, "lower_mark_eV": -9.0, "upper_mark_eV": -8.6}, "Sb 5p": {"electrons_per_atom": 3.7, "centre_eV": -2.02, "lower_mark_eV": -3.1, "upper_mark_eV": -1.3}, "As 4s": {"electrons_per_atom": 1.5, "centre_eV": -10.35, "lower_mark_eV": -10.5, "upper_mark_eV": -10.1}, "As 4p": {"electrons_per_atom": 3.8, "centre_eV": -2.37, "lower_mark_eV": -3.2, "upper_mark_eV": -1.6}, "Se 4p": {"electrons_per_atom": 4.6, "centre_eV": -3.86, "lower_mark_eV": -4.3, "upper_mark_eV": -2.7}}, "states_at_the_fermi_level_per_eV_per_atom": 0.22, "mean_states_per_eV_per_atom_in_ranges_from_the_fermi_level": {"−1.5 to 0 eV": 0.26, "−0.3 to 0 eV": 0.18, "0 to 0.3 eV": 0.31, "0 to 1.5 eV": 0.63}, "shares_at_the_fermi_level_percent": {"La 5d": 75, "La 4f": 10, "As 4p": 6, "Sb 5p": 6, "Se 4p": 1, "the rest": 3}, "states_at_the_fermi_level_per_eV_per_atom_of_its_element": {"La 5d": 0.33, "La 4f": 0.042, "Sb 5s": 0.001, "Sb 5p": 0.073, "As 4s": 0.001, "As 4p": 0.05, "Se 4p": 0.034}}, "ground_state": {"method": "r²SCAN+rVV10", "program": "our DFT code", "energy_above_hull_meV_per_atom": 18, "magnetic_order": "none"}, "notes_on_the_results": {"notes": ["Part of La 5d lies far down, among the s bands, which pull its lower mark down to −8.0 eV, and can pull its centre too, which comes out at −2.73 eV, so neither is given as a value.", "Within 1.5 eV of the Fermi level the density of states, per eV and atom and averaged over about 0.1 eV, is highest (1.44) at the upper end of that range. Within 1.5 eV of the Fermi level it is lowest (0.036) at −0.70 eV."]}, "run_times": {"this_property": ["Our DFT code, r²SCAN+rVV10 single point with density of states (12 atoms, 256 k-points, 1,800-point k-mesh for the density of states): 2.3 min on 16 vCPUs (AMD EPYC)."]}}